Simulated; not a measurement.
{"formula": "Cu2CrS4", "space_group": "I-42m", "property": "band gap", "method": {"name": "HSE06, without phonons or spin–orbit coupling, but for the values that name the coupling", "program": "dft", "known_error": "In our tests on eight compounds of Cr, Fe, Co or Ni without moments, HSE06's gap was always wider than the measured one, by 0.5 to 2.3 eV, about as much as it lay above plain r²SCAN's."}, "notes": ["Coordinates of k are in the reciprocal axes of the conventional cell."], "structure": {"cell": {"a": 5.217, "c": 9.947}, "sites": [["Cu", "4c", 0, 0.5, 0], ["Cr", "2a", 0, 0, 0], ["S", "8i", 0.2299, 0.2299, 0.1286]], "relaxed_in": "r²SCAN+rVV10", "starting_structure": "a guess, made by putting other elements into another crystal's structure, and relaxing or resizing it with learned potentials"}, "values": {"band_gap_eV": 1.15, "gap_type": "indirect", "valence_top_at": "zone-boundary point k = (0.5, 0.5, 0)", "conduction_bottom_at": "zone-boundary point k = (0, 0, 1)", "least_direct_gap_eV": 1.42, "least_direct_gap_at": "zone-boundary point k = (0.5, 0.5, 0)", "band_gap_with_spin_orbit_eV": 1.15}, "ground_state": {"method": "r²SCAN+rVV10", "program": "dft", "energy_above_hull_meV_per_atom": 146, "band_gap_eV": 0.39, "magnetic_order": "none"}, "notes_on_the_results": {"notes": ["Spin–orbit coupling doesn't change the gap in r²SCAN on this structure, and so is taken not to change HSE06's."]}, "run_times": {"this_property": ["HSE06 single point with band energies (7 atoms, 5×5×5 k-mesh, bands at 5 k-points): 51 s on 16 vCPUs (AMD EPYC).", "r²SCAN single point, 2 runs (7 atoms): 6 s (75 k-points) and 14 s (288 k-points) on 4 vCPUs (AMD EPYC).", "r²SCAN single point with band energies, 2 runs (7 atoms, 200 k-points): 13 s (bands at 8 k-points) and 20 s (bands at 90 k-points) on 4 vCPUs (AMD EPYC).", "r²SCAN+SOC single point with band energies (7 atoms, 5×5×5 k-mesh, with a search for the band edges over many further k-points): 15 s on 16 vCPUs (AMD EPYC).", "Together these used 21 vCPU-minutes.", "Of these, the runs added for a study of the band edges with spin–orbit coupling (methods run: r²SCAN, r²SCAN+SOC) used 7.5 vCPU-minutes.", "A calculation may also rest on runs that weren't added for it."]}}